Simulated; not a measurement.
{"formula": "Mg2ScI6", "space_group": "P-1", "property": "magnetic ground state among collinear orders", "method": {"name": "r²SCAN+rVV10", "program": "dft", "known_error": "On insulators without a U in our tests, it told rightly whether a magnet has a net moment or is an antiferromagnet in 124 of 135, missed measured ordered moments by 0.4 μB on average, and gave an order to 9 of 22 that really have none. Its competing phases and elements may have used any of our builds. Put on one zero, their energies agreed within 0.13 meV per atom in nine of ten, but about one magnetic run in fifty ended in another state."}, "notes": ["The moments are spins alone, and a site's is that within a sphere whose radius is about 0.4 of its atom's shortest bond.", "The crystal's structure is within 0.1 Å of space group C2/m.", "The ground state leaves out spin–orbit coupling, which may narrow or close its gap.", "Without a U, the gap in r²SCAN+rVV10 of a compound with moments on an open d shell can be several times too narrow."], "caution": "Some of these results are doubtful; see the notes after them.", "structure": {"cell": {"a": 4.133, "b": 8.091, "c": 9.98, "alpha": 75.26, "beta": 89.56, "gamma": 75.21}, "sites": [["Mg", "2i", 0.3294, 0.3364, 0.6657], ["Sc", "1a", 0, 0, 0], ["I", "2i", 0.0373, 0.9351, 0.3064], ["I", "2i", 0.3045, 0.3933, 0.3634], ["I", "2i", 0.358, 0.2812, 0.9674]], "relaxed_in": "r²SCAN+rVV10", "starting_structure": "a calculated one from the Alexandria database"}, "values": {"magnetic_order": "ferromagnetic", "kind_of_order_is_decided_in_this_method": false, "net_moment_μB_per_formula_unit": 1.0, "magnetisation_T": 0.037, "site_moments_μB": {"Sc": 0.69}, "list_of_orders": [{"order": "spins opposed in none of the Sc–Sc pairs at 4.13 Å, all at 8.09 Å and none at 9.98 Å", "energy_meV_per_magnetic_atom": -0.8}, {"order": "spins opposed in none of the Sc–Sc pairs at 4.13 Å, none at 8.09 Å and all at 9.98 Å", "energy_meV_per_magnetic_atom": -0.5}, {"order": "spins opposed in none of the Sc–Sc pairs at 4.13 Å, half at 8.09 Å and none at 9.98 Å", "energy_meV_per_magnetic_atom": -0.1}, {"order": "parallel spins", "energy_meV_per_magnetic_atom": 0}, {"order": "spins opposed in all of the Sc–Sc pairs at 4.13 Å, all at 8.09 Å and none at 9.98 Å", "energy_meV_per_magnetic_atom": 30}]}, "ground_state": {"method": "r²SCAN+rVV10", "program": "dft", "energy_above_hull_meV_per_atom": null}, "notes_on_the_results": {"notes": ["By their coarse meshes of k-points, the list's energies can be several meV off.", "The crystal's relaxation began in space group C2/m with 9 atoms in the primitive cell, and didn't keep that symmetry.", "The magnetic order is undecided, since the lowest states are too close to rank with confidence. One of them has opposed spins and no net moment, and the values are for another.", "No state is clearly lower than this one, of those found from 12 collinear starts. The list's distances and energies, per Sc, are from rougher runs with fewer k-points, on the structure relaxed from parallel spins. With the full k-points, and relaxed only where that promised a gain, the best other state lies 0.1 meV per Sc lower. That is so slight that parallel spins are shown by convention. The gap depends on the order: in r²SCAN+rVV10 and on the same k-points, another state, with opposed spins and no net moment, has a gap that is 0.07 eV wider. The list leaves out further states, from 0.0 up.", "The d electrons can settle in several states here, and a plain start needn't reach the lowest. So after a first relaxation and search of the magnetic orders, the DFT code searched for it, on coarse settings and with no symmetry imposed. The r²SCAN+rVV10 structure and order were then found again, starting from that search's orbitals. A lower state may still exist, as in a larger cell. The starts and orders that this record tells of are the second search's. Each search of the orbitals was also tried with a negligible U, of 10⁻⁶ eV, which can change where it ends. The crystal isn't compared with competing phases, since their orbitals weren't searched in that way. The ground state wasn't run with spin–orbit coupling, since such a run can't be started from chosen orbitals here."]}}